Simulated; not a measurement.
{"formula": "CuMnPdO4", "space_group": "Imma", "property": "magnetocrystalline anisotropy and orbital moments", "method": {"name": "r²SCAN with spin–orbit coupling, in the projected form, by second variation, without the spins' canting", "program": "dft", "known_error": "Our tests hardly cover such a crystal, and so don't give its error. r²SCAN has no unique form for spins that can tilt. On 60 random magnets with small cells, in the DFT code but with older PAW data and coarser k-meshes, the spin–orbit part in its multicollinear form, which we trust less, differed from the projected form's by a median of 21%, and had the other sign for 6."}, "notes": ["None of the insulators with first-row d³ or high-spin d⁵ ions that we set against measurement had a measured anisotropy over 0.3 meV per magnetic atom. Where the calculated one was larger, PBE and r²SCAN have differed by as much as a factor of two or three.", "The anisotropy is for 0 K, and includes the dipolar energy. We haven't tested the orbital moments against measurements.", "An element's sites are numbered as they come in the structure.", "The remaining notes are on the crystal's structure and ground state.", "In our tests on oxides, the gap in r²SCAN with a U missed measured ones by 0.5 eV on average, and was about as often too wide as too narrow.", "r²SCAN+U can choose the wrong magnetic order, or give one to a crystal that really has none."], "caution": "Some of these results are doubtful; see the notes after them.", "values": {"anisotropy_constant_MJ_per_m3": 1.58, "anisotropy_energy_meV_per_magnetic_atom": 0.76, "easy_axis": "c", "hard_axis": "a", "direction_is_clear_of_the_known_error": null, "orbital_moments_μB": {"spins along c": {"Mn": -0.018}, "spins along b": {"Mn": -0.001}}}, "structure": {"cell": {"a": 5.797, "b": 6.034, "c": 8.843}, "sites": [["Cu", "4e", 0, 0.25, 0.641], ["Mn", "4c", 0.25, 0.25, 0.25], ["Pd", "4a", 0, 0, 0], ["O", "8h", 0, 0.0328, 0.2295], ["O", "8i", 0.2329, 0.25, 1.0012]], "relaxed_in": "r²SCAN+U (U = 3 eV on Cu and 1.7 eV on Mn)", "starting_structure": "a calculated one from the Alexandria database"}, "ground_state": {"method": "r²SCAN+U", "program": "dft", "energy_above_hull_meV_per_atom": 103, "magnetic_order": "antiferromagnetic"}, "notes_on_the_results": {"notes": ["In the calculated order, spins are opposed in all of the Mn–Mn pairs at 2.90 Å. The real crystal's pattern can be another.", "These values may be far off, even in sign, since it is an insulator whose Mn has 4 of one spin's d orbitals, and none of the other's, over 80% full.", "Spin–orbit coupling is added to the collinear state by second variation. In r²SCAN the spin moments within atomic spheres are Mn ±3.35, O2 ±0.05 μB. This calculation leaves out the U, so its moments and gap differ from the ground state's. Without spin–orbit coupling, and on a rough k-mesh, the gap is about 0.2 eV.", "The easiest direction comes out as c. Spins along b cost 0.76 meV per magnetic atom more, and along a, the hardest, 0.85. The barrier between the first two is K = 1.58 MJ/m³.", "In meV per magnetic atom, the energy along b less that along c is made of +0.76 from spin–orbit coupling in second variation and +0.00 from the dipolar fields between the atoms (without a sample's shape). Half the change in each element's spin–orbit energy is Cu +0.04, Mn +0.71, Pd +0.04, O −0.03. That splits what two elements cause together equally between them, and would add up to the first part if second order were exact.", "Orbital moments are means over a site's atoms, projected on orthogonalised (Löwdin) atomic orbitals, in second variation, and positive where parallel to the atom's spin.", "The dipolar part is summed over the spin density of the run without spin–orbit coupling. It leaves out each atom's field on itself, taking an atom to be all the points that lie nearest to it. With touching spheres as the atoms, it would be +0.01 meV per magnetic atom, in place of +0.00.", "In its projected form, r²SCAN sees the spin density only along the direction that is being tested, so a tilt of the spins away from that direction has no exchange field. Symmetry lets the spins cant when they lie along some of these directions. The projected form leaves out the energy of that canting, which can exceed the whole anisotropy, and reverse its sign. Second variation in the multicollinear form, which includes canting but can also give an ion a false anisotropy, above all one of spin ½, would make the whole energy along b less that along c +0.96 meV per magnetic atom, in place of +0.76.", "The finest k-mesh has 1,000 points, with a smearing of 0.05 eV. The directions are compared by their free energies at that smearing. The PAW data and the cutoff, of 594 eV, are the defaults of the DFT code."]}, "run_times": {"this_property": ["r²SCAN single point (14 atoms, 5×5×5 k-mesh, spin-polarised): 37 s on 4 vCPUs (Intel Xeon).", "NumPy and SciPy, dipolar sum over the spin density: 8 s on 4 vCPUs (Intel Xeon).", "r²SCAN single point with force-theorem magnetic anisotropy, continued from the converged state, 2 runs (14 atoms, 5×5×5 k-mesh, 10×10×10 k-mesh for the non-self-consistent bands, spin-polarised): 4.6 to 5.7 min each on 4 vCPUs (Intel Xeon).", "Together these used 44 vCPU-minutes."]}}